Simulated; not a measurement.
{"what": "the C 1s XPS line, atom by atom", "series": ["the C 1s line in this stack, by the atom's bonds and depth, with typical atoms of the commonest and the most unlike bondings", "the C 1s line of C in each bonding at an interface, from that of the 4H-SiC there, by the stack"], "stack": "nitrided SiO₂ on the polar faces of 4H-SiC", "model": "The clean cell has 283 atoms and is 11.1 × 11.1 Å in the plane. It repeats 15 Å of 4H-SiC and 12 Å of amorphous SiO₂, with no vacuum. In the plane the 4H-SiC has r²SCAN's lattice constant (a = 3.078 Å). The film is one small, fully bonded network of about 2.3 g/cm³, which stands in for the glass. It has five N atoms near interface 1, but its band edges and permittivity are taken as the pure oxide's. Interface 1 has six Si–O and five Si–N bonds to the film, with one C adatom on three Si. Interface 2 has three C–Si and three C–O bonds to the film, with eight threefold N atoms in place of C. The cell is one of 48 networks that were annealed by switching bonds under a model of springs, with three H atoms on chosen sorts of site. The learned potential PET-MAD relaxed the lowest, and r²SCAN chose among eight for a low energy, a clean gap, a small field in the channel and a usual density. The cell was aged until 47 anneals and pushes with PET-MAD proposed nothing that r²SCAN put 0.01 eV lower. r²SCAN then relaxed its atoms and its period. A real interface has many local structures, and this is only one.", "method": "XPS binding energies by ΔSCF in VASP 6.6.1, with plane waves to 420 eV and PAW potentials, in the screened hybrid HSE06, the meta-GGA r²SCAN and the GGA PBEsol, each self-consistent. A binding energy is the total energy with one core electron taken from one atom, less the ground state's, with the atoms held. The valence electrons relax about the hole. The hole is spherical and has no spin, and the other core electrons are frozen, so there are no multiplets, spin–orbit splittings, satellites or widths. The structures were relaxed beforehand in our DFT code's HSE06. The runs have the one k-point (¼, ¼, ¼). The electron leaves the cell, and the hole's periodic images are removed by this study's own solution of Komsa and Pasquarello's model, with the layers' calculated optical permittivities. That leaves a lone hole at its nearest interface, with the thick layer on each side going on for ever, and with any layer of under 8.5 Å between them as it is. No layer has free carriers. The PAW files are C, H, N, O and Si_GW. VASP's warning from BRMIX comes once, as a charged cell's run starts from neutral atoms' densities, and is harmless there. Where mixing didn't settle, a run went on by direct minimisation, and any error from FEXCP is that first try's.", "known_errors": "Against measurements, this study's HSE06 values (r²SCAN's at metals) were off on average by 0.32 eV (28.4%) in 55 shifts of atoms at interfaces or defects (with the right sign in 50 of the 51 of 0.3 eV or more), 0.33 eV (12.1%) in 16 shifts between layers (with the right sign in 16 of the 16 of 0.3 eV or more) and 0.42 eV (42% of a typical shift of 1 eV) in 38 lines counted from another element's or from a metal's Fermi level. Our marks are 25% with nine right signs in ten for each of the first two groups, and 0.5 eV for the third. By those, the first misses. Without GeO₂'s values, whose miss led us to change Ge's PAW file, the first group was 0.29 eV (26.6%) off, and the first misses. 49 more measured values have no calculated one. A measured peak's assignment to a bonding is itself often inferred, and some were measured on another shell, as Ga's and Ge's 3d. As a test of the frozen core, HSE06's shifts between gas molecules were set against all-electron ΔSCF in PySCF: C 1s was, on average over 6 shifts, 0.09 eV (2%) off, mostly too large. In r²SCAN, a cell of twice the area moved six shifts in three clean stacks by up to 0.04 eV (4% of a shift of 1 eV), and a 4 × 4 mesh of k-points by up to 0.01. A shift between two layers includes this model's interface dipole. Its error can only be judged from the band offsets, which have the functional's own error too.", "conventions": "A shift is positive where the binding energy is higher, and counts from a layer's mean line in the clean stack: C 1s from that of the 4H-SiC. A mean line is that of the layer's regular inner atoms, with their mean initial state and the mean screening of up to three of them. A shift's initial-state part is that of the core's Kohn–Sham level in the ground state, and its final-state part is the rest, which comes from how the hole is screened. Each binding energy is calculated as a difference from the same line in a gas, and put on an absolute scale by the measured C 1s at 290.91 eV in CH₄ (as given in Huang, J. Chem. Theory Comput., 20, 7990, 2024). A shift uses no measured value. The valence edge of 4H-SiC is its bulk's, at the layer's middle in the clean stack, in each functional's own bands, and a crystal's includes spin–orbit coupling. Its distance from this cell's last filled level is our DFT code's, with r²SCAN's for PBEsol. A measurement from the Fermi level is higher by that level's height over the edge. An IAO charge is an atom's charge in our DFT code's intrinsic atomic orbitals, in HSE06, without the hole. Atoms keep their numbers in the clean stack. A depth counts from the plane that divides two layers, which an interface's own atoms can lie on either side of. Interface 1 is the Si face, (0001), of 4H-SiC under nitrided SiO₂. Interface 2 is the C face, (000-1), of 4H-SiC under nitrided SiO₂.", "mean_lines": [{"line": "C 1s", "layer": "4H-SiC", "inner_atoms": 60, "of_which_a_hole_counts_in_the_mean": 1, "shift_eV": "the zero", "C 1s binding energy from the valence edge of 4H-SiC, eV": {"HSE06": 281.51, "r²SCAN": 281.8, "PBEsol": 282.26}, "standard_deviation_of_their_initial_state_shifts_in_PBEsol_eV": 0.09, "slope_of_the_layer's_initial_state_shifts_along_z_in_PBEsol_eV_per_nm": -0.12, "part of the line that is screening by the other layers, in the continuum model, eV": 0.04}], "atoms_with_a_hole": [{"atom": "C95", "place": "6.4 Å into the 4H-SiC from interface 1", "bonds_angstrom": {"Si108": 1.873, "Si80": 1.877, "Si113": 1.884, "Si112": 1.885}, "iao_charge": -1.06, "C 1s shift, eV": {"HSE06": -0.03, "r²SCAN": -0.02, "PBEsol": -0.03}, "parts_of_PBEsol's_shift_eV": {"initial_state": -0.03, "final_state": 0.0}}, {"atom": "C159", "place": "1.4 Å into the 4H-SiC from interface 1", "bonds_angstrom": {"Si175": 1.87, "Si180": 1.878, "Si144": 1.897, "Si166": 1.935}, "iao_charge": -1.07, "C 1s shift, eV": {"HSE06": 0.05, "r²SCAN": 0.05, "PBEsol": 0.04}, "parts_of_PBEsol's_shift_eV": {"initial_state": -0.04, "final_state": 0.08}}, {"atom": "C8", "place": "0.7 Å into the 4H-SiC from interface 2", "bonds_angstrom": {"O275": 1.444, "Si21": 1.917, "Si26": 1.923, "Si20": 1.953}, "iao_charge": -0.54, "C 1s shift, eV": {"HSE06": 2.31, "r²SCAN": 2.29, "PBEsol": 2.2}, "parts_of_PBEsol's_shift_eV": {"initial_state": 2.01, "final_state": 0.19}}, {"atom": "C2", "place": "0.7 Å into the 4H-SiC from interface 2", "bonds_angstrom": {"Si203": 1.883, "Si16": 1.909, "Si19": 1.923, "Si17": 1.93}, "iao_charge": -1.1, "C 1s shift, eV": {"HSE06": 0.69, "r²SCAN": 0.66, "PBEsol": 0.65}, "parts_of_PBEsol's_shift_eV": {"initial_state": 0.49, "final_state": 0.16}}, {"atom": "C3", "place": "0.9 Å into the 4H-SiC from interface 2", "bonds_angstrom": {"H184": 1.09, "Si17": 1.87, "Si20": 1.876, "Si18": 1.916}, "iao_charge": -0.97, "C 1s shift, eV": {"HSE06": 0.53, "r²SCAN": 0.56, "PBEsol": 0.49}, "parts_of_PBEsol's_shift_eV": {"initial_state": 0.14, "final_state": 0.35}}], "agreement_of_the_functionals_on_those_shifts": {"margin": 0.1, "all methods": {"on_each_atom's_sign": {"agree": 3, "disagree": 0, "too_close_to_tell": 2}, "on_each_pair's_order": {"agree": 8, "disagree": 0, "too_close_to_tell": 2}}, "r²SCAN against HSE06": {"on_each_atom's_sign": {"agree": 3, "disagree": 0, "too_close_to_tell": 2}, "on_each_pair's_order": {"agree": 8, "disagree": 0, "too_close_to_tell": 2}, "mean_difference": -0.002, "mean_absolute_difference_as_percent_of_the_mean_size": 2.5, "mean_absolute_difference_in_changes_between_atoms_as_percent_of_their_mean_size": 2.8}, "PBEsol against HSE06": {"on_each_atom's_sign": {"agree": 3, "disagree": 0, "too_close_to_tell": 2}, "on_each_pair's_order": {"agree": 9, "disagree": 0, "too_close_to_tell": 1}, "mean_difference": -0.04, "mean_absolute_difference_as_percent_of_the_mean_size": 5.5, "mean_absolute_difference_in_changes_between_atoms_as_percent_of_their_mean_size": 4.7}}, "PBEsol's initial-state shifts of all the C atoms, with no hole": [{"layer": "4H-SiC", "bonded_to": "three Si and one H", "atoms": 2, "mean_eV": 0.36, "range_eV": [0.14, 0.58]}, {"layer": "4H-SiC", "bonded_to": "three Si and one O", "atoms": 3, "mean_eV": 2.05, "range_eV": [1.97, 2.18]}, {"layer": "4H-SiC", "bonded_to": "four Si", "atoms": 78, "mean_eV": 0.01, "range_eV": [-1.41, 1.09]}], "median minutes for one hole on 32 CPUs, with each functional starting from the last one's orbitals": {"PBEsol": 3.6, "r²SCAN": 4.4, "HSE06": 23.5}, "run_times": ["single points of the ground state in VASP, in PBEsol, then r²SCAN, then HSE06 (283 atoms): 2,586 s on 32 vCPUs (AMD EPYC).", "single points with a core hole in VASP, in PBEsol, then r²SCAN, then HSE06, 5 runs (283 atoms): 1,642 to 2,068 s each on 32 vCPUs (AMD EPYC)."]}